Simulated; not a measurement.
{"material": "amorphous SiO₂/largely crystalline HfO₂ with an oxide layer of 75% Lu and 25% Sc", "family": "dipole layers between amorphous silica and largely crystalline hafnia", "design": {"dopant": "Sc", "codopant": "Lu", "share": 75}, "added_cations_1e14_per_cm2": {"Lu": 5.44, "Sc": 1.81}, "method": "Learned potentials made this structure. NEP89 quenched the two films, and PET-MAD relaxed them, and then, with every mass set to 25 u, melted the middle of the stack at 5000 K, held it at 3200 K for 4.5 ps, cooled it to 1400 K in 9 ps and then to 100 K, and relaxed it. r²SCAN at 500 eV (PAW, Γ point, dipole correction) then relaxed it for up to 12 steps, towards 0.12 eV/Å. Atoms tagged 0 stayed where the potentials put them, and those tagged 2 moved as one body. The undoped stacks' and crystalline oxides' values were calculated beforehand in the DFT code, with the same PAW files. A threshold shift is the vacuum step of a blank, which is the same stack with a layer of HfO₂, less this stack's.", "check_against_measurements": "This method missed its check: for six elements, differences between mean shifts were 0.32 V off, where 0.25 was allowed and predicting no change gives 0.44. That supports a large change's direction, and not its size. The other quantities are unchecked. No measured shift was compared for Lu. Measured with Sc alone, in other stacks: −0.05 V for a whole film of its oxide, with fixed charge taken out (Adachi et al., ECS Transactions 11(4), 157, 2007).", "limits": "There is no silicon channel, gate metal or fixed charge, and the layer was put at the interface by hand. The potentials have no explicit long-range electrostatics. PET-MAD's energies favour large dipoles more than r²SCAN's do, so it probably exaggerates differences between layers. The slab's free faces can set its gap. The melt's height is fixed by an assumed volume for each oxide, which the added thickness mostly repeats.", "note": "This is one small glass. Its step scatters from glass to glass by 0.6 to 1.2 V, depending on the layer, so only the mean of many is a prediction. A state's shares are as the DFT code divides it among the atoms, and another division would give other shares.", "zero_of_the_shifts": "The blank only adds HfO₂ to HfO₂, which should shift nothing, yet its vacuum step lies 0.26 ± 0.05 V from that of the stack with no layer, for an unknown cause. So the zero of these shifts is unsure by about that much, and those from the blank were mostly more negative than the measured ones. This layer's mean shift is negative from the blank and positive from the stack with no layer, so the calculation doesn't show which way it moves a threshold.", "threshold_shift_of_all_cells_V": {"mean": -0.256, "standard_error": 0.078, "cells": 124, "mean_from_the_stack_with_no_layer": 0.012}, "r2SCAN": {"vacuum_step_hafnia_less_silica_eV": -1.927, "slab_gap_eV": 3.876, "highest_filled_state_shares": {"Si": 0.0, "O": 0.91, "Hf": 0.02, "Lu": 0.04, "Sc": 0.02}, "lowest_empty_state_shares": {"Si": 0.0, "O": 0.4, "Hf": 0.6, "Lu": 0.0, "Sc": 0.0}, "threshold_shift_V": 0.086, "largest_force_left_eV_per_angstrom": 0.116, "dopants": {"Lu": {"effective_coordination_number": 4.62, "oxygen_bond_angstrom": 2.175, "share_of_its_oxygens_on_Si": 0.33, "share_of_its_oxygens_on_Hf": 0.63}, "Sc": {"effective_coordination_number": 5.0, "oxygen_bond_angstrom": 2.082, "share_of_its_oxygens_on_Si": 0.45, "share_of_its_oxygens_on_Hf": 0.45}}, "Si_O_Si_bridges": 41, "oxygens_on_one_Si": 14, "O_O_bonds": 0}, "structure_from_the_learned_potentials": {"cell_angstrom": [10.5, 10.5, 29.0], "elements": "Si O O O O Si Si O O O Si O Si O O Si Si O Si Si O O O O O O O Si O O Si O O O O O O O Si O Si Si O O Si O Si O O O O Si O O O O Si O O O Si O O Si O O Si O O Si Si Si O O O O Hf O O Hf Hf O O O O O Hf O O O O O Hf O O O Hf O O O O O O Hf O O Hf Hf Hf O O O O O Hf O O Hf Hf Hf O O Hf O O Hf O O O O Hf Hf O O Hf O Hf O Hf Hf O Hf Hf O O O Lu O O Lu O O Lu O O O Lu Lu Sc O Lu Sc O O", "tags": "11111010010010001101010101001101001111001001101010010010000111100101101111211121121112111212112221221111212212122111111222222121212211222212222211111111111111111111", "positions_angstrom": [[0.637, 4.032, 18.829], [7.667, 6.318, 12.962], [4.224, 1.439, 12.157], [10.422, 2.279, 13.343], [0.104, 5.793, 14.924], [1.683, 9.349, 5.875], [9.114, 6.803, 9.609], [3.358, 4.165, 8.471], [4.925, 0.256, 5.633], [7.853, 7.468, 10.405], [9.61, 0.079, 6.06], [5.833, 0.377, 8.1], [3.374, 2.532, 11.324], [0.012, 7.313, 8.752], [5.95, 8.423, 5.304], [5.747, 9.278, 8.37], [8.23, 1.914, 10.014], [4.105, 3.929, 11.661], [7.364, 8.308, 6.148], [8.238, 10.066, 11.632], [2.105, 6.207, 7.719], [2.508, 4.688, 14.468], [8.967, 1.576, 5.882], [7.967, 3.277, 13.573], [4.511, 8.769, 7.424], [5.42, 8.77, 9.838], [7.072, 8.589, 7.731], [4.584, 9.181, 5.83], [9.809, 1.937, 10.667], [1.775, 2.613, 11.615], [1.116, 0.447, 8.18], [7.084, 8.993, 12.24], [8.209, 4.13, 6.572], [3.106, 8.949, 5.152], [1.364, 5.8, 12.574], [1.561, 5.321, 10.146], [7.712, 0.347, 10.311], [0.951, 0.177, 12.056], [8.014, 2.541, 6.804], [8.266, 6.064, 8.472], [0.657, 9.489, 10.97], [0.682, 6.831, 7.347], [0.907, 7.991, 6.269], [9.556, 9.256, 11.158], [7.128, 7.311, 11.847], [1.533, 2.036, 8.166], [8.866, 1.921, 13.811], [8.243, 2.182, 8.376], [9.809, 6.083, 10.883], [2.145, 10.183, 7.187], [6.48, 2.259, 6.396], [0.439, 1.748, 11.869], [10.131, 0.107, 7.617], [10.202, 5.732, 6.691], [8.132, 6.154, 15.877], [7.892, 6.78, 5.978], [8.597, 5.654, 6.922], [3.987, 2.076, 7.206], [8.492, 9.428, 5.74], [1.21, 7.969, 11.133], [0.865, 6.366, 11.18], [3.74, 6.586, 9.725], [7.203, 2.81, 10.844], [5.31, 1.259, 6.837], [0.48, 10.253, 5.181], [3.552, 1.983, 9.804], [3.064, 2.584, 8.404], [1.176, 10.179, 9.603], [5.551, 6.831, 11.606], [2.675, 5.5, 9.038], [4.475, 7.703, 10.643], [1.497, 5.954, 14.192], [6.11, 1.144, 13.837], [1.827, 0.636, 15.25], [2.011, 9.287, 22.034], [6.724, 9.502, 16.036], [7.182, 5.049, 14.528], [2.152, 3.459, 19.093], [9.01, 9.287, 22.032], [5.266, 8.178, 15.843], [0.181, 9.264, 18.243], [3.762, 8.961, 23.847], [3.676, 8.1, 19.814], [5.153, 3.23, 18.936], [3.857, 0.488, 20.09], [2.007, 1.315, 21.832], [8.852, 6.698, 19.713], [0.382, 7.819, 19.637], [2.37, 6.008, 17.966], [5.511, 4.036, 22.032], [7.253, 7.881, 19.856], [9.012, 4.039, 22.036], [5.701, 1.543, 19.705], [5.55, 0.394, 18.047], [3.76, 1.268, 23.787], [0.26, 6.52, 23.797], [3.762, 10.4, 22.316], [0.202, 0.1, 20.188], [7.261, 6.519, 23.792], [2.012, 4.039, 22.031], [6.896, 3.576, 16.3], [7.535, 2.498, 19.121], [10.374, 2.667, 19.337], [6.962, 4.234, 18.164], [0.263, 3.709, 23.846], [9.124, 0.064, 18.096], [5.51, 7.815, 23.422], [0.26, 10.402, 22.317], [9.852, 6.262, 16.696], [7.259, 3.71, 23.848], [1.996, 10.277, 18.253], [0.26, 8.963, 23.846], [9.008, 1.316, 21.836], [8.768, 5.306, 18.264], [5.476, 6.768, 19.662], [5.483, 8.182, 18.012], [0.63, 8.378, 16.482], [9.005, 1.258, 19.719], [2.175, 9.218, 15.328], [9.01, 7.816, 23.423], [9.012, 6.567, 21.838], [3.762, 6.519, 23.794], [5.51, 2.564, 23.422], [5.508, 1.314, 21.836], [0.26, 1.269, 23.789], [2.148, 6.713, 19.718], [7.259, 8.96, 23.847], [3.81, 5.504, 20.218], [5.508, 6.562, 21.839], [5.542, 4.129, 13.804], [9.011, 2.564, 23.422], [2.01, 7.816, 23.426], [0.371, 5.229, 19.988], [7.268, 0.15, 20.18], [0.261, 5.154, 22.323], [5.512, 9.286, 22.03], [3.762, 5.153, 22.321], [7.261, 1.268, 23.793], [3.936, 9.585, 18.492], [7.261, 5.151, 22.321], [2.009, 6.567, 21.842], [2.011, 2.564, 23.418], [7.262, 10.402, 22.319], [3.76, 3.71, 23.846], [8.711, 1.435, 15.316], [8.556, 0.652, 12.777], [4.947, 10.072, 12.767], [3.739, 8.606, 11.718], [5.514, 6.508, 14.779], [7.322, 9.295, 18.168], [0.378, 4.324, 17.242], [7.15, 5.371, 20.187], [6.691, 1.304, 15.8], [9.042, 7.86, 17.947], [3.342, 3.033, 16.651], [4.21, 9.297, 14.522], [4.162, 5.494, 13.223], [1.881, 1.426, 19.68], [6.03, 2.706, 12.51], [3.44, 8.696, 16.76], [1.756, 2.802, 15.516], [3.671, 4.376, 18.013], [2.28, 7.354, 14.364], [5.487, 5.604, 18.012]]}, "structure_after_r2SCAN": {"cell_angstrom": [10.5, 10.5, 29.0], "elements": "Si O O O O Si Si O O O Si O Si O O Si Si O Si Si O O O O O O O Si O O Si O O O O O O O Si O Si Si O O Si O Si O O O O Si O O O O Si O O O Si O O Si O O Si O O Si Si Si O O O O Hf O O Hf Hf O O O O O Hf O O O O O Hf O O O Hf O O O O O O Hf O O Hf Hf Hf O O O O O Hf O O Hf Hf Hf O O Hf O O Hf O O O O Hf Hf O O Hf O Hf O Hf Hf O Hf Hf O O O Lu O O Lu O O Lu O O O Lu Lu Sc O Lu Sc O O", "tags": "11111010010010001101010101001101001111001001101010010010000111100101101111211121121112111212112221221111212212122111111222222121212211222212222211111111111111111111", "positions_angstrom": [[0.861, 3.881, 18.837], [7.723, 6.286, 12.965], [4.29, 1.395, 12.142], [10.495, 2.221, 13.314], [0.257, 5.667, 14.961], [1.683, 9.349, 5.875], [9.131, 6.788, 9.603], [3.358, 4.165, 8.471], [4.925, 0.256, 5.633], [7.883, 7.465, 10.402], [9.61, 0.079, 6.06], [5.833, 0.377, 8.1], [3.443, 2.5, 11.314], [0.012, 7.313, 8.752], [5.95, 8.423, 5.304], [5.747, 9.278, 8.37], [8.276, 1.875, 10.004], [4.184, 3.886, 11.676], [7.364, 8.308, 6.148], [8.289, 10.027, 11.616], [2.105, 6.207, 7.719], [2.624, 4.578, 14.393], [8.967, 1.576, 5.882], [8.06, 3.222, 13.58], [4.511, 8.769, 7.424], [5.431, 8.761, 9.841], [7.072, 8.589, 7.731], [4.584, 9.181, 5.83], [9.867, 1.9, 10.64], [1.843, 2.575, 11.599], [1.116, 0.447, 8.18], [7.133, 8.96, 12.243], [8.209, 4.13, 6.572], [3.106, 8.949, 5.152], [1.347, 5.752, 12.569], [1.56, 5.286, 10.134], [7.786, 0.294, 10.28], [1.007, 0.139, 12.036], [8.014, 2.541, 6.804], [8.266, 6.064, 8.472], [0.7, 9.448, 10.961], [0.682, 6.831, 7.347], [0.907, 7.991, 6.269], [9.607, 9.202, 11.185], [7.179, 7.276, 11.848], [1.533, 2.036, 8.166], [8.952, 1.864, 13.791], [8.243, 2.182, 8.376], [9.821, 6.058, 10.872], [2.145, 10.183, 7.187], [6.48, 2.259, 6.396], [0.505, 1.708, 11.834], [10.131, 0.107, 7.617], [10.202, 5.732, 6.691], [8.295, 6.037, 15.907], [7.892, 6.78, 5.978], [8.597, 5.654, 6.922], [3.987, 2.076, 7.206], [8.492, 9.428, 5.74], [1.255, 7.926, 11.114], [0.878, 6.33, 11.175], [3.75, 6.567, 9.743], [7.255, 2.743, 10.866], [5.31, 1.259, 6.837], [0.48, 10.253, 5.181], [3.59, 1.972, 9.787], [3.064, 2.584, 8.404], [1.184, 10.149, 9.586], [5.605, 6.801, 11.592], [2.675, 5.5, 9.038], [4.507, 7.677, 10.651], [1.608, 5.844, 14.164], [6.154, 1.084, 13.882], [2.043, 0.514, 15.233], [2.246, 9.137, 22.069], [6.915, 9.397, 16.072], [7.301, 4.973, 14.543], [2.375, 3.308, 19.098], [9.244, 9.137, 22.067], [5.461, 8.081, 15.88], [0.403, 9.119, 18.293], [3.996, 8.811, 23.881], [3.895, 7.942, 19.86], [5.368, 3.066, 18.955], [4.085, 0.327, 20.141], [2.241, 1.164, 21.867], [9.062, 6.542, 19.748], [0.615, 7.664, 19.677], [2.631, 5.879, 18.0], [5.745, 3.885, 22.067], [7.468, 7.728, 19.893], [9.246, 3.889, 22.07], [5.925, 1.388, 19.735], [5.747, 0.249, 18.089], [3.994, 1.118, 23.821], [0.494, 6.37, 23.832], [3.996, 10.25, 22.351], [0.425, -0.045, 20.228], [7.495, 6.369, 23.827], [2.246, 3.888, 22.066], [7.056, 3.468, 16.323], [7.752, 2.34, 19.144], [10.595, 2.514, 19.329], [7.175, 4.075, 18.192], [0.497, 3.559, 23.88], [9.352, -0.079, 18.129], [5.744, 7.664, 23.457], [0.494, 10.252, 22.352], [10.016, 6.133, 16.723], [7.493, 3.559, 23.882], [2.212, 10.138, 18.298], [0.494, 8.812, 23.88], [9.242, 1.165, 21.87], [8.971, 5.156, 18.291], [5.693, 6.617, 19.698], [5.69, 8.034, 18.045], [0.84, 8.257, 16.528], [9.231, 1.114, 19.746], [2.365, 9.084, 15.345], [9.244, 7.665, 23.458], [9.246, 6.416, 21.873], [3.996, 6.368, 23.829], [5.744, 2.413, 23.457], [5.742, 1.164, 21.871], [0.494, 1.118, 23.824], [2.373, 6.55, 19.755], [7.493, 8.81, 23.882], [4.038, 5.34, 20.255], [5.742, 6.412, 21.874], [5.65, 4.079, 13.818], [9.245, 2.413, 23.456], [2.244, 7.666, 23.461], [0.601, 5.064, 20.009], [7.498, -0.006, 20.205], [0.495, 5.004, 22.358], [5.746, 9.135, 22.065], [3.996, 5.002, 22.356], [7.495, 1.118, 23.828], [4.146, 9.427, 18.538], [7.495, 5.001, 22.355], [2.243, 6.416, 21.876], [2.245, 2.414, 23.453], [7.496, 10.252, 22.354], [3.994, 3.56, 23.881], [8.82, 1.345, 15.288], [8.586, 0.622, 12.753], [5.025, 10.027, 12.786], [3.786, 8.562, 11.748], [5.656, 6.412, 14.827], [7.541, 9.158, 18.211], [0.6, 4.206, 17.261], [7.379, 5.215, 20.227], [6.821, 1.185, 15.82], [9.258, 7.717, 17.996], [3.547, 2.944, 16.62], [4.384, 9.152, 14.539], [4.291, 5.464, 13.228], [2.106, 1.278, 19.722], [6.098, 2.646, 12.528], [3.644, 8.601, 16.788], [1.95, 2.7, 15.495], [3.903, 4.235, 18.03], [2.417, 7.23, 14.361], [5.712, 5.46, 18.065]]}, "run_times": ["melt and quench of 2 cells with the learned potential PET-MAD, 64 runs (164 atoms): 2,024 to 5,140 s each on 4 vCPUs (AMD EPYC, Intel Xeon).", "r²SCAN relaxation, 128 runs (164 atoms): 130 to 1,020 s each on 16 vCPUs (AMD EPYC, Intel Xeon).", "HSE06 single point, 4 runs (164 atoms): 425 to 596 s each on 16 vCPUs (AMD EPYC)."]}